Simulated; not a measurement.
{"material": "amorphous Si₅₄Al₂₅B₁₄Ti₇ oxide", "family": "silicate glasses and oxynitrides", "design": {"base": "Si", "second": "B", "second_percent": 14, "third": "Al", "third_percent": 25, "fourth": "Ti", "fourth_percent": 7, "nitrogen": 0}, "nominal_atomic_percent": {"Al": 8.91, "B": 4.99, "O": 64.35, "Si": 19.25, "Ti": 2.5}, "method": "One cell of this glass, which learned potentials quenched from the melt and DFT then relaxed. One cell's values scatter about the glass's. Springs kept the hot anions from pairing. So fast a quench leaves more disorder than a real glass has, and the composition may really crystallise or unmix. VASP then calculated the cells in r²SCAN+rVV10 at one k-point, without spin. A cell counts as relaxed if no force is over 0.15 eV/Å. A learned potential proposes how the ions follow a strain or a field, and directions in which it slides are pinned. That can leave one cell's modulus a fifth too high. The moduli are Voigt's averages, an upper bound. Neighbours are counted within 1.32 times the cation's usual distance to its three nearest anions, and their means are over the cations. The mean bond length averages each kind of bond's median. The formation energy is from the elements' crystals and molecules, whose runs had their own cutoff and k-meshes, with no correction. The electrons' responses are plain r²SCAN's. The spectrum is of independent electrons on a finer mesh, with the empty bands raised by HSE06's shift. Tauc's line is fitted where α is 30,000 to 100,000 per cm, and no gap is given where it ends well below the cells' lowest transitions. The index is at 633 nm, from ε∞ in a finite field, with that spectrum's dispersion.", "check_against_measurements": {"summary": "Against measurements on dense films and bulk glasses of oxides and oxynitrides, this method's mean error, and its root-mean-square error in a change, were: density 1% low and 5% (45 cases); Young's modulus 18% low and 21% (29 cases); index 1% high and 3% (34 cases); dielectric constant κ 3% low and 37% (76 cases); Tauc gap 13% low and 23% (31 cases, and 1 with no value). Over amorphous materials of all sorts, they were 1% high and 2% for 50 bond lengths, and 1% high and 13% for 53 coordination numbers. No formation energy or thermal conductivity was compared.", "properties": {"density": {"bar": "met", "least_change_taken_as_resolved": "12%"}, "Young's modulus": {"bar": "missed, with an error in a change of 21% (23% among films), against a bar of 11% and 64% for predicting no change", "least_change_taken_as_resolved": "26%"}, "refractive index": {"bar": "missed, with an error in a change of 4.1% among films, against a bar of 3.5% and 19% for predicting no change", "least_change_taken_as_resolved": "7%"}, "dielectric constant κ": {"bar": "missed, with an error in a change of 37% (45% among films), against a bar of 15% and 90% for predicting no change", "least_change_taken_as_resolved": "57%"}, "Tauc gap": {"bar": "missed, with an error in a change of 23%, against a bar of 9% and 39% for predicting no change", "least_change_taken_as_resolved": "26%"}, "mean bond length": {"bar": "missed, with an error in a change of 2.7% among films, against a bar of 2% and 22% for predicting no change", "least_change_taken_as_resolved": "4%"}, "mean coordination number": {"bar": "missed, with an error in a change of 13% (15% among films), against a bar of 10% and 69% for predicting no change", "least_change_taken_as_resolved": "17%"}}}, "atoms_in_the_cell": {"Al": 9, "B": 5, "O": 65, "Si": 20, "Ti": 2}, "density_g_per_cm3": 2.3, "youngs_modulus_gpa": 71.11, "mean_coordination": 4.0, "mean_bond_length_angstrom": 1.663, "formation_energy_ev_per_atom": -2.952, "bulk_modulus_gpa": 47.554, "shear_modulus_gpa": 28.426, "failures": [], "structure_from_the_learned_potential": {"cubic_cell_side_angstrom": 11.287, "positions_angstrom": {"Al": [[1.359, 8.724, 1.48], [6.074, 7.97, 4.819], [1.686, 8.821, 9.201], [6.313, 11.207, 7.685], [9.33, 3.546, 4.687], [4.693, 4.996, 11.211], [7.729, 5.81, 0.167], [5.458, 9.719, 2.25], [6.01, 6.757, 2.431]], "B": [[6.694, 0.793, 1.843], [6.447, 4.738, 9.22], [8.599, 3.748, 8.462], [7.318, 1.899, 9.427], [6.302, 8.259, 0.134]], "O": [[3.693, 5.986, 10.238], [10.528, 3.124, 5.88], [11.046, 4.826, 1.664], [1.954, 1.451, 9.967], [4.804, 5.621, 1.739], [7.627, 7.628, 5.92], [7.596, 4.429, 1.21], [9.962, 3.046, 3.159], [1.78, 0.278, 3.62], [6.287, 5.356, 10.452], [7.226, 2.538, 10.647], [3.443, 2.623, 8.063], [5.362, 9.046, 0.636], [4.961, 7.041, 5.731], [4.591, 11.098, 7.029], [4.146, 10.7, 2.976], [2.924, 10.224, 5.48], [10.908, 0.175, 11.089], [5.428, 1.419, 4.328], [3.65, 5.459, 4.125], [9.572, 2.971, 0.5], [0.294, 9.816, 5.144], [5.308, 8.167, 3.147], [6.823, 10.811, 2.262], [9.128, 9.461, 10.403], [0.633, 5.121, 7.032], [1.647, 6.99, 8.653], [6.04, 9.741, 4.899], [8.655, 7.785, 8.348], [1.358, 7.018, 1.814], [7.234, 6.77, 3.743], [6.752, 0.67, 6.177], [3.75, 4.847, 6.7], [0.784, 2.752, 8.019], [7.687, 4.756, 8.697], [4.336, 3.34, 0.155], [6.857, 8.315, 10.197], [5.555, 3.003, 6.403], [5.48, 1.219, 1.328], [1.209, 5.564, 10.923], [9.056, 5.285, 4.975], [5.328, 4.218, 8.701], [9.381, 9.471, 6.475], [6.836, 7.182, 0.964], [2.006, 10.562, 1.102], [2.99, 1.433, 1.512], [8.207, 2.436, 8.502], [7.744, 2.854, 4.911], [0.562, 2.29, 1.302], [9.804, 7.78, 4.541], [11.101, 9.045, 0.772], [2.351, 6.857, 6.025], [2.354, 4.652, 1.879], [6.555, 0.848, 9.106], [6.936, 9.614, 7.614], [0.046, 7.726, 6.731], [2.834, 9.386, 8.078], [2.049, 0.535, 7.459], [7.705, 1.718, 1.83], [2.193, 8.124, 10.757], [0.22, 9.607, 9.412], [4.374, 3.277, 2.759], [8.949, 6.733, 10.699], [9.851, 4.146, 8.21], [1.891, 9.058, 3.179]], "Si": [[7.986, 2.901, 0.757], [8.121, 8.697, 7.139], [6.483, 2.09, 5.424], [1.119, 5.564, 1.282], [8.464, 8.063, 9.929], [2.774, 0.037, 2.346], [3.028, 10.608, 7.107], [10.657, 9.863, 10.768], [11.071, 3.736, 7.225], [10.556, 8.697, 5.683], [10.604, 3.258, 1.733], [2.048, 1.867, 8.399], [1.153, 6.609, 7.072], [3.717, 4.745, 2.704], [3.717, 6.067, 5.64], [4.512, 3.637, 7.428], [1.664, 10.096, 4.351], [4.358, 2.349, 1.405], [2.23, 6.572, 10.217], [8.553, 6.742, 4.754]], "Ti": [[4.988, 11.099, 5.04], [1.155, 0.979, 0.244]]}}, "structure_relaxed_by_dft": {"cubic_cell_side_angstrom": 11.291, "positions_angstrom": {"Al": [[1.365, 8.729, 1.451], [6.081, 7.977, 4.813], [1.682, 8.827, 9.214], [6.303, 11.202, 7.691], [9.334, 3.534, 4.691], [4.694, 5.005, 11.226], [7.734, 5.822, 0.167], [5.464, 9.724, 2.25], [6.022, 6.752, 2.43]], "B": [[6.699, 0.801, 1.849], [6.45, 4.744, 9.234], [8.605, 3.749, 8.472], [7.31, 1.898, 9.433], [6.305, 8.272, 0.125]], "O": [[3.686, 5.996, 10.267], [10.537, 3.132, 5.881], [11.041, 4.826, 1.671], [1.967, 1.444, 9.966], [4.809, 5.618, 1.745], [7.631, 7.629, 5.918], [7.612, 4.439, 1.209], [9.96, 3.039, 3.158], [1.778, 0.281, 3.605], [6.283, 5.364, 10.468], [7.232, 2.541, 10.657], [3.441, 2.623, 8.053], [5.373, 9.074, 0.625], [4.967, 7.052, 5.726], [4.593, 11.081, 7.034], [4.154, 10.702, 2.963], [2.927, 10.243, 5.47], [10.91, 0.184, 11.108], [5.428, 1.422, 4.32], [3.651, 5.455, 4.137], [9.582, 2.966, 0.495], [0.308, 9.797, 5.129], [5.324, 8.169, 3.136], [6.822, 10.823, 2.277], [9.126, 9.473, 10.404], [0.638, 5.123, 7.045], [1.646, 6.999, 8.669], [6.039, 9.741, 4.889], [8.669, 7.792, 8.346], [1.348, 7.027, 1.814], [7.239, 6.768, 3.742], [6.732, 0.663, 6.177], [3.771, 4.862, 6.715], [0.781, 2.747, 8.027], [7.699, 4.761, 8.728], [4.335, 3.348, 0.155], [6.863, 8.31, 10.189], [5.559, 2.997, 6.409], [5.484, 1.229, 1.327], [1.193, 5.565, 10.934], [9.042, 5.268, 4.985], [5.34, 4.204, 8.714], [9.388, 9.475, 6.466], [6.831, 7.189, 0.96], [1.997, 10.569, 1.079], [2.995, 1.425, 1.507], [8.196, 2.441, 8.507], [7.752, 2.838, 4.913], [0.577, 2.3, 1.313], [9.816, 7.762, 4.548], [11.095, 9.05, 0.779], [2.351, 6.86, 6.035], [2.352, 4.667, 1.886], [6.539, 0.848, 9.108], [6.94, 9.617, 7.604], [0.047, 7.735, 6.747], [2.813, 9.379, 8.069], [2.054, 0.533, 7.453], [7.707, 1.733, 1.837], [2.174, 8.134, 10.781], [0.221, 9.62, 9.428], [4.366, 3.272, 2.762], [8.959, 6.74, 10.705], [9.86, 4.142, 8.22], [1.92, 9.078, 3.148]], "Si": [[7.993, 2.907, 0.758], [8.129, 8.702, 7.135], [6.483, 2.087, 5.425], [1.11, 5.568, 1.292], [8.474, 8.068, 9.928], [2.776, 0.022, 2.333], [3.027, 10.602, 7.101], [10.654, 9.876, 10.781], [11.079, 3.738, 7.232], [10.564, 8.693, 5.681], [10.608, 3.255, 1.735], [2.05, 1.864, 8.398], [1.153, 6.614, 7.086], [3.715, 4.747, 2.712], [3.721, 6.076, 5.649], [4.52, 3.639, 7.437], [1.671, 10.1, 4.335], [4.355, 2.349, 1.4], [2.219, 6.576, 10.234], [8.555, 6.733, 4.761]], "Ti": [[4.999, 11.105, 5.042], [1.153, 0.987, 0.241]]}}, "run_times": ["melt and quench on the learned potential PET-MAD-S 1.6 (with VASP's single points, to correct its pressure), 6 runs (98 to 101 atoms): 2,968 to 5,062 s each on 4 vCPUs (AMD EPYC, Intel Xeon).", "r²SCAN+rVV10 relaxation in VASP, 6 runs (98 to 101 atoms): 241 to 866 s each on 16 vCPUs (AMD EPYC, Intel Xeon).", "r²SCAN response to a field in VASP, 4 runs (98 to 101 atoms): 1,063 to 2,038 s each on 16 vCPUs (AMD EPYC, Intel Xeon).", "r²SCAN response to a field in VASP (again, by damped steps, as the Born charges had missed their sum rule), 4 runs (98 to 101 atoms): 1,653 to 2,384 s each on 16 vCPUs (AMD EPYC).", "r²SCAN+rVV10 force constants in VASP, 4 runs (98 to 101 atoms): 467 to 799 s each on 16 vCPUs (AMD EPYC).", "r²SCAN+rVV10 elastic constants in VASP, 6 runs (98 to 101 atoms): 798 to 1,429 s each on 16 vCPUs (AMD EPYC, Intel Xeon).", "HSE06 levels in VASP, 4 runs (98 to 101 atoms): 123 to 182 s each on 16 vCPUs (AMD EPYC, Intel Xeon).", "r²SCAN optical spectrum in VASP, 4 runs (98 to 101 atoms): 456 to 859 s each on 16 vCPUs (AMD EPYC)."]}